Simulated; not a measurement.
{"formula": "EuCo9Si2", "space_group": "I4_1/amd", "property": "plasma frequency and Fermi velocity", "method": {"name": "r²SCAN", "program": "The DFT code and BoltzTraP2 26.3.1", "known_error": "In our tests on 28 metals, its plasma frequencies missed the measured ones by 13% in the median and were mostly too high, most of all in the magnets Fe and FeSn, at 1.7 and 2.6 times the measured."}, "notes": ["BoltzTraP2 interpolated the bands from 1188 irreducible k-points. The sums over the Fermi surface are at 300 K, without spin–orbit coupling. The plasma frequency is Drude's, unscreened. All electrons are taken to have one mean free path λ, which isn't calculated. Correlations that make electrons heavier are left out.", "These are the figures of the magnetic order that is given, and can change much with that order.", "The remaining notes are on the crystal's structure and ground state.", "r²SCAN puts Eu's filled 4f levels too high, which narrows the gap of a compound of divalent Eu or closes it, and its volume can be 5% too small. It also binds trivalent Eu too weakly, by about 0.6 eV for each Eu atom beyond its usual error, in our test against measurement. r²SCAN puts the magnetic metals Cr, Fe and Co too low in energy beside many of their compounds, so one that has been made can seem unstable, most of all where that element is among its competing phases.", "r²SCAN can give a metal moments that are too large, or that the real one lacks, and can choose the wrong order."], "structure": {"origin_choice": 2, "cell": {"a": 9.569, "c": 6.486}, "sites": [["Eu", "4a", 0, 0.75, 0.125], ["Co", "4b", 0, 0.25, 0.375], ["Co", "32i", 0.1227, 0.0421, 0.1921], ["Si", "8d", 0, 0, 0.5]], "relaxed_in": "r²SCAN", "starting_structure": "a calculated one from the Materials Project"}, "values": {"plasma_frequency_eV": 2.46, "rms_fermi_velocity_1e5_m_per_s": 1.77, "resistivity_times_mean_free_path_1e-16_ohm_m2": 19.8, "lowest_plasma_frequency_eV": 2.4, "highest_plasma_frequency_eV": 2.59, "resistivity_times_mean_free_path_along_best_axis_1e-16_ohm_m2": 18.8, "resistivity_times_mean_free_path_along_worst_axis_1e-16_ohm_m2": 20.4, "spin_polarisation_of_current_percent": 67}, "ground_state": {"method": "r²SCAN", "program": "dft", "energy_above_hull_meV_per_atom": 95, "magnetic_order": "ferrimagnetic"}, "notes_on_the_results": {"notes": ["The plasma frequency is 2.40 eV in the ab plane and 2.59 along c, with a root mean square of 2.46.", "The resistivity times λ is 20.4 × 10⁻¹⁶ Ω m² in the ab plane and 18.8 along c, with a harmonic mean of 19.8.", "The mean plasma frequency is 2.25 eV for the majority spin and 1.00 eV for the minority spin, which add in squares. In these sums the two spins have 0.22 and 0.69 states per eV and atom, with root-mean-square velocities of 3.29 and 0.82 × 10⁵ m/s. With one relaxation time, the current's spin polarisation is 67%, in favour of the majority spin."]}, "run_times": {"this_property": ["r²SCAN single point with band energies, 20 runs (24 atoms, 320 k-points, spin-polarised): from 34 s (bands at 36 k-points) to 3.9 min (bands at 160 k-points) on 16 vCPUs, summing to 36 min.", "BoltzTraP2, band interpolation and Boltzmann transport, 5 runs (24 atoms): from 8 s (41 bands, 36 irreducible k-points) to 30 s (41 bands, 1,188 irreducible k-points) on 4 vCPUs (AMD EPYC), summing to 75 s.", "Together these used 9.6 vCPU-hours."]}}